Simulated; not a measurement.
{"formula": "RbKSiSe3", "space_group": "C2/m", "property": "effective masses", "method": {"name": "r²SCAN+rVV10 without spin–orbit coupling or phonons, as the bare bands' conductivity masses, averaged over each edge's carriers at 300 K", "program": "The DFT code and BoltzTraP2 26.3.1", "known_error": "In our tests against HSE06 with spin–orbit coupling, r²SCAN's mean masses were 8% off for the electrons of 12 semiconductors and 13% off for the holes of nine, which were mostly too light."}, "notes": ["A carrier's mass is the harmonic mean over directions.", "The distance to the next band is the least at one k-point, among the states within 0.1 eV of the edge.", "Coordinates of k are in the reciprocal axes of the conventional cell.", "The remaining notes are on the crystal's structure and ground state.", "The gap in r²SCAN+rVV10 is typically 20 to 30% too narrow, by our tests."], "caution": "The crystal's structure or ground state is in some doubt; see the notes after the results.", "structure": {"cell": {"a": 13.442, "b": 6.993, "c": 9.598, "beta": 123}, "sites": [["Rb", "4i", 0.0865, 0, 0.3697], ["K", "4i", 0.3143, 0, 0.1857], ["Si", "4i", 0.3836, 0, 0.8193], ["Se", "4g", 0, 0.2525, 0], ["Se", "4i", 0.2061, 0, 0.785], ["Se", "4i", 0.3913, 0, 0.5939]], "relaxed_in": "r²SCAN+rVV10", "starting_structure": "a calculated one, made by putting other elements into a structure from the Materials Project or the Crystallography Open Database and relaxing it with the learned potential PET-OMat"}, "values": {"electron_mass_mₑ": 0.88, "electron_masses_by_direction_mₑ": {"along b": 0.65, "at 21° from [101]": 0.68, "at 2° from [10−1]": 2.6}, "electron_density_of_states_mass_mₑ": 1.0, "effective_density_of_conduction_states_at_300_K_per_cm3": 2.6e+19, "conduction_bottom_at": "zone-boundary point k = (1, 0, −0.5)", "distance_to_the_next_conduction_band_eV": 0.89, "hole_mass_mₑ": 1.8, "hole_masses_by_direction_mₑ": {"along b": 1.4, "at 4° from the normal to the ab plane": 1.6, "at 4° from a": 3.0}, "hole_density_of_states_mass_mₑ": 1.7, "effective_density_of_valence_states_at_300_K_per_cm3": 5.5e+19, "valence_top_at": "Γ", "distance_to_the_next_valence_band_eV": 0.17}, "ground_state": {"method": "r²SCAN+rVV10", "program": "dft", "energy_above_hull_meV_per_atom": 9, "magnetic_order": "none"}, "notes_on_the_results": {"notes": ["The remaining notes are on the crystal's structure and ground state.", "The crystal lies 9 meV per atom above another structure of this formula, one from OQMD in space group C2/m too but with its atoms arranged differently."]}, "run_times": {"this_property": ["r²SCAN+rVV10 single point with band energies, 5 runs (12 atoms, 30 k-points): from 13 s (bands at 250 k-points) to 66 s (bands at 236 k-points) on 16 vCPUs, summing to 3.1 min.", "BoltzTraP2, band interpolation and Boltzmann transport (12 atoms, 5 bands, 498 irreducible k-points): 5 s on 4 vCPUs (AMD EPYC).", "Together these used 49 vCPU-minutes."]}}